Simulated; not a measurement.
{"material": "amorphous Fe₅₇Co₂₁B₁₇C₅", "nominal_atomic_percent": {"B": 17.0, "C": 5.0, "Co": 21.0, "Fe": 57.0}, "how_its_cells_were_made": "The learned potential PET-OMat-S 1.0 cooled 4 melts of about 100 atoms (starting temperature 2500 to 2600 K) at 69 to 73 K/ps, with its pressure corrected to DFT's, to 45% of their starting temperature, and then to 300 K in a few ps. VASP, in r²SCAN at one k-point, with collinear spin from a ferromagnetic start, then relaxed each glass's atoms and volume at 0 K. So fast a quench leaves more disorder than a real glass has, and the composition may really crystallise or unmix.", "cell": "Number 2 of 4. One cell's values scatter about the glass's.", "atoms_in_the_cell": {"B": 17, "C": 5, "Co": 21, "Fe": 57}, "structure": {"method": "A learned potential's quench, relaxed in r²SCAN by VASP.", "cubic_cell_side_angstrom": 10.08, "positions_angstrom": {"B": [[6.12, 3.16, 9.18], [3.05, 6.44, 2.17], [3.4, 3.08, 3.74], [5.68, 9.2, 9.08], [6.65, 6.17, 1.04], [3.17, 5.91, 5.55], [7.24, 6.2, 7.94], [0.21, 2.04, 5.6], [1.91, 9.07, 7.3], [8.92, 8.69, 5.14], [9.63, 4.82, 6.52], [1.31, 6.98, 2.1], [5.92, 5.37, 7.14], [9.69, 7.77, 9.15], [3.72, 7.21, 8.93], [1.49, 1.83, 8.54], [5.51, 8.19, 5.84]], "C": [[1.77, 5.26, 8.57], [10.08, 3.84, 2.86], [5.76, 8.86, 2.17], [8.67, 9.1, 1.68], [8.85, 3.33, 9.41]], "Co": [[3.12, 5.62, 10.05], [9.21, 6.44, 7.73], [0.01, 4.37, 8.51], [4.7, 9.1, 4.27], [7.64, 4.12, 8.1], [7.33, 7.81, 1.91], [9.51, 3.86, 1.04], [5.84, 0.57, 2.96], [8.64, 3.21, 5.85], [2.65, 7.88, 0.68], [1.15, 0.74, 6.8], [2.09, 2.06, 4.87], [9.56, 2.1, 3.75], [9.79, 0.49, 1.92], [5.5, 3.16, 3.08], [5.06, 9.82, 6.99], [7.71, 1.93, 1.99], [3.44, 3.4, 1.73], [4.83, 7.32, 2.74], [4.85, 5.22, 1.47], [8.2, 9.96, 3.5]], "Fe": [[9.88, 8.19, 3.28], [3.38, 7.75, 6.49], [4.16, 3.52, 9.54], [3.88, 5.12, 3.67], [6.79, 1.98, 6.93], [3.64, 5.52, 7.63], [3.54, 9.27, 8.76], [1.72, 6.37, 4.12], [4.33, 9.76, 1.09], [1.57, 4.85, 2.18], [4.73, 1.72, 5.22], [5.42, 7.46, 7.82], [5.18, 6.27, 5.39], [2.93, 1.5, 0.08], [3.34, 3.89, 5.69], [9.39, 5.9, 2.55], [7.67, 5.44, 5.8], [7.11, 7.71, 4.27], [1.31, 3.27, 6.92], [9.51, 6.66, 5.23], [7.5, 7.86, 9.24], [5.2, 7.61, 0.32], [5.24, 1.17, 8.94], [5.37, 2.03, 1.06], [7.2, 1.96, 4.38], [1.62, 7.37, 8.44], [8.95, 9.83, 9.8], [6.79, 9.9, 0.7], [8.13, 3.97, 3.46], [7.49, 7.93, 6.6], [0.17, 1.82, 0.06], [0.9, 0.19, 4.05], [1.74, 3.64, 9.99], [1.41, 5.74, 6.64], [6.94, 4.06, 1.01], [0.08, 8.14, 0.94], [7.63, 1.9, 9.65], [2.59, 8.48, 3.32], [6.01, 3.94, 5.25], [5.06, 3.53, 7.41], [1.86, 9.98, 1.51], [5.8, 5.42, 9.29], [7.35, 9.99, 7.99], [2.97, 10.0, 5.54], [9.64, 8.91, 7.37], [0.54, 4.21, 4.66], [3.3, 1.78, 7.42], [1.08, 8.32, 5.56], [8.42, 5.78, 9.96], [6.65, 9.94, 5.32], [0.72, 6.02, 0.16], [1.16, 9.81, 9.16], [3.46, 1.06, 3.02], [6.53, 5.62, 3.19], [1.36, 2.33, 2.29], [9.37, 1.83, 7.86], [8.83, 0.57, 5.82]]}}, "density": {"method": "The volume that VASP's r²SCAN gave after the learned potential's quench.", "known_error": "Against 31 measured amorphous metals it was 3% high on average, and its root-mean-square error in a change was 9%.", "g_per_cm3": 7.56}}